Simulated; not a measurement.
{"formula": "CsRbNpS3", "space_group": "C2/c", "property": "Bader charges", "method": {"name": "r²SCAN+rVV10, with Bader's analysis of the density", "program": "our DFT code", "known_error": "In our tests on over 100 crystals, our DFT code's and VASP's mean charges of an element differed by 0.01 e in the median, and by about 0.3 e at most, in perchlorates, where our DFT code's match a calculation with all the electrons."}, "notes": ["A Bader charge is not an oxidation state: in a salt it's usually smaller, and in an alloy it also counts how the atoms share the space.", "Our own script averages the atoms' charges, and gives any maximum of the density on a bond between two like atoms of a non-metal or metalloid to those atoms.", "The values leave out spin–orbit coupling.", "The remaining notes are on the crystal's structure and ground state.", "A partly filled 5f shell has several states in r²SCAN, and a calculation can end in one that is up to 0.1 eV per atom above the lowest, with another gap and another ranking of the magnetic orders.", "The ground state's moments on neptunium are the spins alone, without the orbital moments that spin–orbit coupling brings. The real moments on neptunium, and their order, may be quite different, or they may vanish.", "r²SCAN puts the filled 5f levels of neptunium too high and the empty ones too low, so the real gap may be much wider than r²SCAN's.", "r²SCAN+rVV10 can choose the wrong magnetic order, or give one to a crystal that really has none."], "caution": "The crystal's structure or ground state is in some doubt; see the notes after the results.", "structure": {"cell": {"a": 7.63, "b": 15.776, "c": 7.261, "beta": 103.45}, "sites": [["Cs", "4e", 0, 0.2499, 0.25], ["Rb", "4e", 0, 0.5871, 0.25], ["Np", "4e", 0, 0.947, 0.25], ["S", "4e", 0, 0.787, 0.25], ["S", "8f", 0.2132, 0.0452, 0.5068]], "relaxed_in": "r²SCAN+rVV10", "starting_structure": "a calculated one from the Alexandria database"}, "values": {"mean_charges_e": {"Cs": 0.83, "Rb": 0.8, "Np": 1.97, "S": -1.2}, "mean_basin_volumes_Å3": {"Cs": 43.1, "Rb": 29.3, "Np": 22.4, "S": 39.0}}, "ground_state": {"method": "r²SCAN+rVV10", "program": "our DFT code", "energy_above_hull_meV_per_atom": 96, "magnetic_order": "ferromagnetic", "kind_of_order_is_decided_in_this_method": false}, "notes_on_the_results": {"notes": ["The remaining notes are on the crystal's structure and ground state.", "The magnetic order is undecided, since the lowest states are too close to rank with confidence."]}, "run_times": {"this_property": ["Our DFT code, r²SCAN+rVV10 single point with Bader charges (12 atoms, 96 k-points, spin-polarised): 75 s on 16 vCPUs (Intel Xeon)."]}}